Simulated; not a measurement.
{"formula": "NaFePO4", "space_group": "Pnma", "property": "magnetic ordering temperature, exchange couplings and magnons", "method": {"name": "r²SCAN+U (U = 2.5 eV on Fe) fit to collinear orders' energies, with a classical Monte Carlo", "program": "The DFT code and UppASD 6.0.2", "known_error": "On oxides and fluorides with a U it was mostly too low, and came within a quarter of the measured ordering temperature for 7 of 9 in our first test but only 1 of 11 in a second, where it gave 0.1 to 2 times the measured one, and it was far too high for a ferromagnetic iodide."}, "notes": ["The couplings are from the energies of collinear orders, with the relaxed crystal held. 15 runs were made, in cells of up to 56 atoms. The k-meshes have 16 to 36 points.", "The magnons are from linear spin-wave theory without anisotropy.", "The Curie–Weiss temperature is much rougher than an ordering temperature, and can have the wrong sign where couplings compete.", "A coupling's neighbours are the number of such pairs that an atom of its first site has, on average.", "With the same couplings, quantum spins S would have mean-field and Curie–Weiss temperatures (S + 1)/S times as large as these classical ones.", "With a U the couplings and magnons may still be too strong. Classical spins order too low, which can hide that in the temperature.", "The remaining notes are on the crystal's structure and ground state.", "A real form can lie above another if it is made at high pressure or temperature. DFT can also misrank two forms, as r²SCAN puts rutile above anatase, and hcp Co above bcc.", "In our tests on oxides, the gap in r²SCAN with a U missed measured ones by 0.5 eV on average, and was about as often too wide as too narrow.", "r²SCAN+U can choose the wrong magnetic order, or give one to a crystal that really has none."], "caution": "The crystal's structure or ground state is in some doubt; see the notes after the results.", "structure": {"cell": {"a": 10.4, "b": 6.209, "c": 4.966}, "sites": [["Na", "4a", 0, 0, 0], ["Fe", "4c", 0.2143, 0.25, 0.4819], ["P", "4c", 0.3928, 0.25, 0.94], ["O", "4c", 0.0322, 0.25, 0.6647], ["O", "4c", 0.3889, 0.25, 0.2475], ["O", "8d", 0.1777, 0.5531, 0.3129]], "relaxed_in": "r²SCAN+U (U = 2.5 eV on Fe)", "starting_structure": "a measured one from the Crystallography Open Database"}, "values": {"neel_temperature_K": 24, "mean_field_temperature_K": 37, "curie_weiss_temperature_K": -53, "model_keeps_the_order": true, "magnon_bandwidth_meV": 5.5, "fastest_magnon_speed_km_per_s": 1.8, "mean_spins_with_what_they_induce_μB": {"Fe": 4.0}, "chief_couplings": [{"pair": "Fe–Fe", "distance_Å": 4.04, "neighbours": 4, "spins": "opposed", "J_meV": -2.36}, {"pair": "Fe–Fe", "distance_Å": 4.97, "neighbours": 2, "spins": "parallel", "J_meV": -0.16}, {"pair": "Fe–Fe", "distance_Å": 5.43, "neighbours": 2, "spins": "opposed", "J_meV": -1.09}, {"pair": "Fe–Fe", "distance_Å": 5.69, "neighbours": 2, "spins": "parallel", "J_meV": 0.05}, {"pair": "Fe–Fe", "distance_Å": 5.84, "neighbours": 2, "spins": "parallel", "J_meV": -0.06}, {"pair": "Fe–Fe", "distance_Å": 6.21, "neighbours": 2, "spins": "parallel", "J_meV": -0.86}]}, "measured": ["Measured: Néel temperature 50 K (olivine, specific heat)."], "ground_state": {"method": "r²SCAN+U", "program": "dft", "energy_above_hull_meV_per_atom": 7, "magnetic_order": "antiferromagnetic"}, "notes_on_the_results": {"notes": ["They are fitted to E = −Σ J e·e over pairs of unit vectors, so a positive J favours parallel spins. There are 7 couplings, out to 6.7 Å, which take in those of longer bonds. Of the couplings, 1 is too small to tell from none, and taken as none. The fit misses the energies by 0.01 meV per spin, where those energies span 12 meV per spin.", "All of one atom's couplings add up to: Fe +9.60 meV. In such a sum each counts as positive where it favours this order. In the model, parallel spins lie 12 meV per spin above this order, with the structure held.", "In the model this order is stable against every small turn, so no spiral, canting or other order lies lower.", "The remaining notes are on the crystal's structure and ground state.", "The crystal lies 7 meV per atom above another structure of this formula, a measured one (COD 4001804) in space group Pnma too but with its atoms arranged differently."]}, "run_times": {"this_property": ["r²SCAN+U single point, 3 runs (28 atoms, 36 k-points, spin-polarised): 32 to 48 s each on 4 vCPUs (AMD EPYC), summing to 2.0 min.", "r²SCAN+U single point, 12 runs (spin-polarised): from 11 s (28 atoms, 36 k-points) to 25 s (56 atoms, 16 k-points) on 16 vCPUs (AMD EPYC), summing to 3.9 min.", "UppASD, classical Heisenberg Monte Carlo temperature scan with the model's ground state and spin waves (4 spins and 28 couplings per cell, supercells of some thousands of spins): 17 s on 16 vCPUs (AMD EPYC).", "Together these used 74 vCPU-minutes."]}}